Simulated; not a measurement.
{"material": "amorphous SiO₂/largely crystalline HfO₂ with an oxide layer of 75% Al and 25% V", "family": "dipole layers between amorphous silica and largely crystalline hafnia", "design": {"dopant": "V", "codopant": "Al", "share": 75}, "added_cations_1e14_per_cm2": {"Al": 5.44, "V": 1.81}, "method": "Learned potentials made this structure. NEP89 quenched the two films, and PET-MAD relaxed them, and then, with every mass set to 25 u, melted the middle of the stack at 5000 K, held it at 3200 K for 4.5 ps, cooled it to 1400 K in 9 ps and then to 100 K, and relaxed it. r²SCAN at 500 eV (PAW, Γ point, dipole correction) then relaxed it for up to 12 steps, towards 0.12 eV/Å. Atoms tagged 0 stayed where the potentials put them, and those tagged 2 moved as one body. The undoped stacks' and crystalline oxides' values were calculated beforehand in the DFT code, with the same PAW files. A threshold shift is the vacuum step of a blank, which is the same stack with a layer of HfO₂, less this stack's.", "check_against_measurements": "This method missed its check: for six elements, differences between mean shifts were 0.32 V off, where 0.25 was allowed and predicting no change gives 0.44. That supports a large change's direction, and not its size. The other quantities are unchecked. Measured with Al alone, in other stacks: +40 mV for each 10¹⁴/cm² (Suarez-Segovia et al., IEEE Electron Device Letters), and +0.12 V for 0.56 nm of its oxide (Zheng et al., IEEE Transactions on Electron Devices, 2022). No measured shift was compared for V.", "limits": "There is no silicon channel, gate metal or fixed charge, and the layer was put at the interface by hand. The potentials have no explicit long-range electrostatics. PET-MAD's energies favour large dipoles more than r²SCAN's do, so it probably exaggerates differences between layers. The slab's free faces can set its gap. The melt's height is fixed by an assumed volume for each oxide, which the added thickness mostly repeats.", "note": "This is one small glass. Its step scatters from glass to glass by 0.6 to 1.2 V, depending on the layer, so only the mean of many is a prediction. A state's shares are as the DFT code divides it among the atoms, and another division would give other shares.", "zero_of_the_shifts": "The blank only adds HfO₂ to HfO₂, which should shift nothing, yet its vacuum step lies 0.26 ± 0.05 V from that of the stack with no layer, for an unknown cause. So the zero of these shifts is unsure by about that much, and those from the blank were mostly more negative than the measured ones.", "threshold_shift_of_all_cells_V": {"mean": 0.284, "standard_error": 0.077, "cells": 127, "mean_from_the_stack_with_no_layer": 0.555}, "r2SCAN": {"vacuum_step_hafnia_less_silica_eV": -0.603, "slab_gap_eV": 2.845, "highest_filled_state_shares": {"O": 0.95, "Si": 0.01, "Hf": 0.01, "V": 0.01, "Al": 0.02}, "lowest_empty_state_shares": {"O": 0.25, "Si": 0.01, "Hf": 0.0, "V": 0.72, "Al": 0.02}, "threshold_shift_V": -0.766, "largest_force_left_eV_per_angstrom": 0.07, "dopants": {"Al": {"effective_coordination_number": 4.24, "oxygen_bond_angstrom": 1.793, "share_of_its_oxygens_on_Si": 0.3, "share_of_its_oxygens_on_Hf": 0.52}, "V": {"effective_coordination_number": 4.06, "oxygen_bond_angstrom": 1.736, "share_of_its_oxygens_on_Si": 0.22, "share_of_its_oxygens_on_Hf": 0.22}}, "Si_O_Si_bridges": 41, "oxygens_on_one_Si": 13, "O_O_bonds": 0}, "structure_from_the_learned_potentials": {"cell_angstrom": [10.5, 10.5, 29.0], "elements": "O O Si O O O O Si Si O O Si O O O Si O O Si Si Si O O Si O O O Si O O Si Si O O O O O Si Si O O O Si Si O O Si O O Si O O O O O O O O O Si O Si Si O O O O Si Si O O Si Hf O O O Hf Hf O O O Hf O Hf O Hf Hf O O Hf Hf O O O O Hf O O O O Hf Hf O Hf Hf O O O O O O O O O Hf Hf Hf Hf O O O O O Hf O O Hf O O O O Hf O O O Hf Hf O O O Hf O O O O O O O O O O V Al Al Al O Al O O O O Al O V Al O", "tags": "1000101110101100011011011111001100111011010100010001010111100101000010001122121211112122222221222112121221121122111212221221111111121222112212211111111111111111111111", "positions_angstrom": [[9.683, 2.959, 10.309], [0.514, 7.755, 8.14], [7.578, 5.099, 6.179], [5.448, 2.96, 7.533], [9.913, 0.547, 11.359], [6.96, 9.418, 5.962], [8.431, 7.606, 11.627], [8.461, 3.459, 11.273], [2.6, 0.564, 9.559], [1.35, 4.02, 5.594], [1.804, 10.096, 13.537], [0.034, 3.964, 6.579], [1.273, 1.461, 9.673], [4.438, 8.086, 15.068], [3.249, 5.728, 5.825], [6.077, 6.374, 8.433], [7.47, 6.648, 5.605], [9.676, 6.234, 9.695], [10.214, 1.454, 10.061], [3.808, 7.034, 6.589], [5.821, 4.521, 10.647], [7.119, 3.578, 10.378], [5.039, 7.69, 5.76], [8.931, 0.814, 12.66], [8.481, 4.396, 17.724], [6.232, 8.03, 12.953], [5.616, 1.013, 10.881], [6.863, 9.035, 18.842], [6.71, 7.757, 7.866], [0.316, 5.029, 7.77], [6.307, 0.068, 9.857], [1.817, 6.333, 11.472], [4.504, 6.445, 7.963], [2.979, 3.756, 7.666], [8.246, 2.284, 12.386], [3.049, 0.003, 11.014], [8.397, 7.206, 17.812], [4.164, 3.02, 8.49], [5.343, 4.551, 13.885], [7.853, 10.093, 12.625], [4.05, 3.232, 5.342], [1.793, 6.147, 9.819], [5.555, 2.891, 5.927], [7.314, 8.702, 11.985], [9.461, 0.794, 8.773], [3.743, 1.508, 8.898], [9.966, 0.881, 7.243], [6.752, 9.17, 10.455], [0.534, 10.145, 6.931], [2.902, 4.169, 6.075], [2.411, 9.718, 8.67], [6.105, 6.028, 10.018], [6.595, 4.036, 5.415], [5.622, 4.577, 12.252], [0.008, 2.388, 6.967], [4.32, 9.896, 13.04], [5.804, 5.969, 14.518], [2.678, 7.629, 11.862], [0.3, 6.624, 12.018], [0.559, 6.25, 8.781], [9.084, 4.483, 6.013], [5.917, 7.596, 14.509], [1.488, 8.949, 7.584], [4.606, 3.925, 9.757], [8.576, 0.774, 6.433], [6.12, 1.372, 5.752], [6.996, 5.216, 7.714], [7.029, 0.372, 6.688], [9.387, 6.351, 11.287], [2.605, 8.134, 6.699], [6.599, 0.377, 8.312], [6.583, 7.89, 6.241], [1.622, 2.049, 17.55], [9.86, 9.626, 16.81], [6.511, 5.537, 23.65], [1.592, 0.289, 21.844], [4.357, 3.715, 19.313], [2.703, 9.036, 22.126], [9.765, 4.626, 15.184], [9.369, 3.787, 21.645], [7.781, 2.116, 16.523], [5.836, 2.466, 16.523], [0.386, 0.704, 18.541], [9.386, 3.865, 19.516], [4.069, 2.039, 23.614], [1.65, 5.287, 18.459], [0.117, 0.286, 23.231], [4.122, 0.29, 21.65], [9.318, 2.039, 23.605], [2.706, 2.039, 22.135], [7.953, 5.536, 22.122], [9.316, 5.542, 23.601], [6.513, 9.032, 23.65], [7.563, 9.782, 17.579], [1.26, 2.037, 23.658], [5.368, 0.283, 23.235], [4.12, 3.786, 21.651], [0.144, 5.601, 19.807], [2.78, 0.394, 17.995], [6.839, 3.784, 21.843], [4.071, 0.443, 19.517], [5.366, 7.284, 23.228], [5.404, 5.5, 19.689], [5.367, 3.785, 23.236], [7.955, 2.036, 22.128], [8.082, 5.536, 19.966], [3.047, 2.163, 20.044], [1.59, 3.787, 21.844], [2.919, 5.567, 19.988], [3.214, 8.983, 19.905], [9.367, 7.286, 21.639], [6.839, 0.285, 21.84], [3.157, 6.768, 17.67], [9.673, 7.456, 15.29], [8.998, 0.88, 17.769], [0.114, 3.787, 23.233], [4.14, 7.22, 19.48], [2.703, 5.538, 22.128], [1.259, 5.539, 23.652], [9.371, 0.29, 21.643], [0.666, 8.187, 19.022], [4.117, 7.284, 21.644], [6.512, 2.033, 23.654], [3.574, 10.47, 14.936], [8.563, 2.027, 19.441], [4.934, 0.782, 16.092], [1.191, 9.508, 17.704], [5.681, 4.285, 17.536], [9.744, 0.826, 14.022], [1.869, 1.162, 15.69], [1.826, 6.381, 15.08], [0.114, 7.286, 23.225], [8.058, 8.767, 19.946], [1.586, 7.287, 21.833], [4.069, 9.035, 23.6], [7.953, 9.036, 22.12], [6.9, 5.709, 18.297], [2.352, 8.992, 16.159], [6.837, 7.286, 21.833], [1.261, 9.034, 23.65], [9.542, 7.267, 19.528], [9.318, 9.037, 23.596], [4.068, 5.539, 23.606], [0.65, 3.491, 18.695], [6.069, 3.41, 14.766], [2.935, 3.746, 17.812], [1.3, 2.618, 13.362], [5.958, 7.659, 18.494], [0.333, 6.096, 17.188], [5.214, 2.027, 18.637], [5.768, 9.957, 19.503], [0.147, 6.12, 15.501], [4.234, 1.008, 12.143], [3.036, 7.394, 15.949], [2.797, 9.271, 12.34], [7.082, 8.111, 15.467], [9.012, 3.47, 16.285], [2.244, 4.889, 12.058], [8.776, 4.941, 11.845], [3.435, 2.57, 11.56], [10.2, 2.24, 16.69], [8.515, 8.412, 16.43], [3.758, 1.674, 13.745], [2.754, 3.372, 12.878], [0.964, 1.036, 14.146], [3.742, 4.303, 14.061]]}, "structure_after_r2SCAN": {"cell_angstrom": [10.5, 10.5, 29.0], "elements": "O O Si O O O O Si Si O O Si O O O Si O O Si Si Si O O Si O O O Si O O Si Si O O O O O Si Si O O O Si Si O O Si O O Si O O O O O O O O O Si O Si Si O O O O Si Si O O Si Hf O O O Hf Hf O O O Hf O Hf O Hf Hf O O Hf Hf O O O O Hf O O O O Hf Hf O Hf Hf O O O O O O O O O Hf Hf Hf Hf O O O O O Hf O O Hf O O O O Hf O O O Hf Hf O O O Hf O O O O O O O O O O V Al Al Al O Al O O O O Al O V Al O", "tags": "1000101110101100011011011111001100111011010100010001010111100101000010001122121211112122222221222112121221121122111212221221111111121222112212211111111111111111111111", "positions_angstrom": [[9.735, 2.966, 10.299], [0.514, 7.755, 8.14], [7.578, 5.099, 6.179], [5.448, 2.96, 7.533], [9.947, 0.533, 11.328], [6.96, 9.418, 5.962], [8.748, 7.654, 11.717], [8.506, 3.46, 11.258], [2.627, 0.556, 9.549], [1.35, 4.02, 5.594], [1.944, 10.114, 13.379], [0.034, 3.964, 6.579], [1.298, 1.446, 9.67], [4.763, 8.072, 14.902], [3.249, 5.728, 5.825], [6.077, 6.374, 8.433], [7.47, 6.648, 5.605], [9.726, 6.218, 9.738], [10.244, 1.455, 10.047], [3.808, 7.034, 6.589], [5.887, 4.524, 10.588], [7.185, 3.576, 10.328], [5.039, 7.69, 5.76], [9.032, 0.831, 12.663], [8.835, 4.375, 17.308], [6.384, 7.947, 12.739], [5.767, 0.962, 10.862], [7.226, 8.998, 18.402], [6.71, 7.757, 7.866], [0.316, 5.029, 7.77], [6.482, 0.036, 9.855], [1.99, 6.253, 11.407], [4.504, 6.445, 7.963], [2.979, 3.756, 7.666], [8.306, 2.275, 12.362], [3.164, -0.031, 10.944], [8.768, 7.184, 17.407], [4.164, 3.02, 8.49], [5.549, 4.514, 13.805], [7.986, 10.082, 12.702], [4.05, 3.232, 5.342], [1.835, 6.108, 9.76], [5.555, 2.891, 5.927], [7.56, 8.7, 11.964], [9.461, 0.794, 8.773], [3.743, 1.508, 8.898], [9.966, 0.881, 7.243], [7.09, 9.192, 10.416], [0.534, 10.145, 6.931], [2.902, 4.169, 6.075], [2.411, 9.718, 8.67], [6.152, 6.048, 10.01], [6.595, 4.036, 5.415], [5.694, 4.586, 12.176], [0.008, 2.388, 6.967], [4.466, 9.848, 12.918], [6.063, 5.921, 14.429], [2.778, 7.609, 11.736], [0.483, 6.386, 12.046], [0.559, 6.25, 8.781], [9.084, 4.483, 6.013], [6.195, 7.546, 14.32], [1.488, 8.949, 7.584], [4.656, 3.954, 9.712], [8.576, 0.774, 6.433], [6.12, 1.372, 5.752], [6.996, 5.216, 7.714], [7.029, 0.372, 6.688], [9.534, 6.297, 11.343], [2.605, 8.134, 6.699], [6.599, 0.377, 8.312], [6.583, 7.89, 6.241], [2.022, 2.038, 17.379], [10.255, 9.594, 16.505], [6.865, 5.528, 23.224], [1.946, 0.28, 21.418], [4.721, 3.732, 18.916], [3.057, 9.027, 21.7], [10.103, 4.573, 14.752], [9.723, 3.779, 21.22], [8.204, 2.049, 16.16], [6.26, 2.362, 16.248], [0.765, 0.656, 18.286], [9.724, 3.853, 19.111], [4.423, 2.03, 23.188], [1.983, 5.286, 18.098], [0.471, 0.277, 22.805], [4.476, 0.281, 21.224], [9.672, 2.03, 23.179], [3.06, 2.03, 21.709], [8.307, 5.528, 21.696], [9.67, 5.533, 23.175], [6.866, 9.023, 23.224], [7.923, 9.78, 17.168], [1.614, 2.028, 23.232], [5.722, 0.274, 22.809], [4.474, 3.777, 21.225], [0.465, 5.586, 19.41], [3.2, 0.332, 17.608], [7.192, 3.776, 21.417], [4.462, 0.421, 19.128], [5.72, 7.275, 22.802], [5.767, 5.516, 19.278], [5.721, 3.776, 22.81], [8.309, 2.027, 21.702], [8.42, 5.527, 19.542], [3.351, 2.143, 19.576], [1.943, 3.778, 21.419], [3.295, 5.561, 19.589], [3.532, 8.969, 19.484], [9.721, 7.277, 21.213], [7.193, 0.276, 21.415], [3.481, 6.733, 17.303], [10.012, 7.435, 14.902], [9.398, 0.854, 17.451], [0.468, 3.778, 22.808], [4.507, 7.221, 19.069], [3.057, 5.53, 21.702], [1.613, 5.53, 23.226], [9.725, 0.282, 21.217], [1.052, 8.054, 18.619], [4.471, 7.275, 21.218], [6.866, 2.024, 23.228], [3.833, 10.459, 14.814], [8.891, 2.014, 19.087], [5.336, 0.694, 15.821], [1.57, 9.481, 17.422], [6.042, 4.214, 17.196], [9.927, 0.905, 13.969], [2.155, 1.124, 15.516], [2.154, 6.399, 14.646], [0.468, 7.277, 22.8], [8.414, 8.758, 19.518], [1.94, 7.278, 21.408], [4.423, 9.026, 23.175], [8.307, 9.027, 21.694], [7.25, 5.689, 17.868], [2.622, 8.936, 15.829], [7.191, 7.277, 21.407], [1.615, 9.025, 23.224], [9.878, 7.241, 19.126], [9.672, 9.028, 23.17], [4.421, 5.53, 23.18], [1.048, 3.472, 18.473], [6.38, 3.347, 14.522], [3.29, 3.764, 17.438], [1.516, 2.634, 13.279], [6.319, 7.632, 18.035], [0.692, 5.979, 16.727], [5.606, 2.003, 18.324], [6.11, 9.869, 19.098], [0.48, 6.081, 15.049], [4.373, 0.965, 12.038], [3.318, 7.346, 15.616], [2.927, 9.233, 12.247], [7.446, 8.082, 15.132], [9.41, 3.427, 15.905], [2.579, 4.866, 11.963], [8.797, 4.936, 11.858], [3.565, 2.507, 11.449], [10.606, 2.277, 16.473], [8.904, 8.407, 16.055], [3.996, 1.683, 13.622], [2.996, 3.322, 12.816], [1.164, 1.034, 14.04], [3.967, 4.237, 14.059]]}, "run_times": ["melt and quench of 2 cells with the learned potential PET-MAD, 64 runs (166 atoms): 2,394 to 5,449 s each on 4 vCPUs (AMD EPYC, Intel Xeon).", "r²SCAN relaxation, 128 runs (166 atoms): 111 to 646 s each on 16 vCPUs (AMD EPYC, Intel Xeon).", "HSE06 single point, 4 runs (166 atoms): 408 to 1,117 s each on 16 vCPUs (AMD EPYC, Intel Xeon)."]}